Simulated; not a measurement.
{"formula": "Zr2TaRu5Si2", "space_group": "P4/mbm", "property": "dilute substitutional solute", "of": {"solute": "P"}, "method": {"name": "r²SCAN supercell, relaxed in a fixed cell and corrected for its strain", "program": "dft", "known_error": "In pure non-magnetic metals, plain r²SCAN missed 22 measured heats of solution by 0.13 eV on average and up to 0.5, 32 changes of volume by 0.6 Å³ and up to 3.8, with transition metals' the worst, and 18 bindings with a vacancy by 0.07 eV and up to 0.2, and all three heats at saturation were 0.3 to 0.7 eV too high; no compound was checked."}, "notes": ["One atom of P took the place of one of Si or Ta or Ru or Zr in a supercell of 60 atoms that repeats every 9.7 Å, and the atoms were relaxed in the fixed cell. Each of five unlike sites was calculated.", "An element's sites are numbered in the order in which the structure lists them.", "The values leave out spin–orbit coupling."], "structure": {"cell": {"a": 9.71, "c": 3.272}, "sites": [["Zr", "4g", 0.1734, 0.6734, 0], ["Ta", "2a", 0, 0, 0], ["Ru", "2c", 0, 0.5, 0.5], ["Ru", "8j", 0.0701, 0.2088, 0.5], ["Si", "4g", 0.3757, 0.8757, 0]], "relaxed_in": "r²SCAN", "starting_structure": "a calculated one from the Alexandria database"}, "values": {"replaces": "Si", "heat_of_solution_from_its_element_eV": -1.83, "chemical_potential_of_the_replaced_atom_for_that_heat_from_its_element_eV": -1.73, "heat_of_solution_at_saturation_eV": 0.48, "change_of_volume_Å3_per_solute_atom": -0.5}, "ground_state": {"method": "r²SCAN", "program": "dft", "energy_above_hull_meV_per_atom": 0, "magnetic_order": "none"}, "notes_on_the_results": {"notes": ["Its heat of solution on Si is −1.83 eV, counted from black P (space group Cmce; measured enthalpies usually start from red P or else from white P, which lies higher), so dissolving it gives off heat. That is for the growth of the host that favours the solute most, with a chemical potential, counted from the element at 0 K, of −1.73 eV for Si, in equilibrium with solid Ta₃Ru₅ (structure by analogy) and solid Zr₃Ru₅Si₂ from Alexandria. The heat would be −0.36 eV on Ta, 1.16 eV on Ru2, 2.05 eV on Zr and 2.48 eV on Ru1, in the growth that favours each. So those differences needn't be site preferences. The P prefers the site of Si to that of Ta by 1.67 eV where the host is grown poorest in Si, the site of Si to that of Ta by 1.28 eV where it is poorest in Ta, the site of Si to that of Ta by 1.94 eV where it is poorest in Ru, and the site of Si to that of Ta by 1.15 eV where it is poorest in Zr. At saturation the heat on Si is 0.48 eV, with chemical potentials, counted from the elements at 0 K, of −2.31 eV for P and −1.73 eV for Si, in equilibrium with solid Ta₃Ru₅ (structure by analogy), solid Ta₂Ru₅Si (structure by analogy), solid Zr₃Ru₅Si₂ from Alexandria and solid Zr₃Ru₃SiP₂ from our own calculations. That heat depends on how stable solid Ta₃Ru₅, solid Ta₂Ru₅Si, solid Zr₃Ru₅Si₂ and solid Zr₃Ru₃SiP₂ really are, for which only a predicted structure was used. The higher the heat at saturation, the less dissolves.", "With the P on Si, relaxing moves the nearest atoms: 6 Ru by 0.03 to 0.16 Å inwards; 1 Zr by 0.01 Å outwards. The P ends 0.05 Å off the site, and as nearest neighbours has 6 Ru at 2.26 to 2.35 Å and 1 Zr at 2.74 Å. By the cell's stress and the host's bulk modulus, each atom of P would shrink the crystal by 0.5 Å³, or 3% of a mean atom's volume. One Zr lies 7.0 Å away, about as far as the supercell reaches, yet its bond to one Si, which is 4.7 Å from the defect, goes from 2.78 to 2.90 Å. So the distortion may be that of the defect and its copies together, and a lone one's may differ. The P itself has next to no moment. The cell has a net moment of 1.62 μB. The host's largest moments, up to 0.10 μB, are on 4 Ru at 2.4 Å, 4 Ru at 4.7 Å, 2 Ru at 5.2 Å and 2 Ru at 6.6 Å from the solute's site. The heat is that of this magnetic state, though a real metal may screen such moments, and the functional may overstate them.", "On Ta the P would change the volume by −7.4 Å³, and has 8 Ru at 2.63 Å. On Ru2 it would change the volume by +3.7 Å³, ends 1.05 Å off the site, and has 1 Ru at 2.33 Å, 2 Ta at 2.44 Å, 2 Zr at 2.51 Å and 2 Si at 2.67 Å. On Zr it would change the volume by −0.5 Å³, ends 0.67 Å off the site, and has 1 Si at 2.45 Å and 4 Ru at 2.53 Å. On Ru1 it would change the volume by +1.8 Å³, ends 0.80 Å off the site, and has 4 Si at 2.41 Å, 2 Zr at 2.43 Å and 2 Ru at 2.58 Å.", "No site between the atoms was calculated. Each cell was relaxed again after the P had been pushed 0.3 Å off its place, so that no symmetry could hold it. That lowered the cell's energy by 0.09 eV for the lone P on Si and 0.23 eV for the lone P on Ru1, and the results above are for those forms. A lower form may still have been missed. Zero-point motion and the entropy of vibrations are left out."]}, "run_times": {"this_property": ["Choice of a supercell: 4 s on 16 vCPUs (AMD EPYC).", "r²SCAN single point, 18 runs: from 8 s (20 atoms, 450 k-points) to 17 min (60 atoms, 150 k-points, spin-polarised) on 16 vCPUs, summing to 86 min.", "r²SCAN relaxation in a fixed cell, 21 runs (60 atoms, 3×3×3 k-mesh): from 21 s (8 steps) to 21 min (spin-polarised, 8 steps) on 16 vCPUs, summing to 75 min.", "Together these used 43 vCPU-hours.", "Its runs, timed or not, include those on the perfect crystal, but not any shared ones behind its elements' energies and its competing phases."]}}